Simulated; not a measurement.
{"formula": "Na2PbHgCl6", "space_group": "R3", "property": "effective masses", "method": {"name": "r²SCAN+rVV10 without spin–orbit coupling or phonons, as the bare bands' conductivity masses, averaged over each edge's carriers at 300 K", "program": "The DFT code and BoltzTraP2 26.3.1", "known_error": "In our tests against HSE06 with spin–orbit coupling, r²SCAN's mean masses were 8% off for the electrons of 12 semiconductors and 13% off for the holes of nine, which were mostly too light."}, "notes": ["A carrier's mass is the harmonic mean over directions.", "The distance to the next band is the least at one k-point, among the states within 0.1 eV of the edge.", "Spin–orbit coupling on its heavy atoms can change the masses markedly.", "Coordinates of k are in the reciprocal axes of the conventional cell.", "The remaining notes are on the crystal's structure and ground state.", "Without spin–orbit coupling, the gap in r²SCAN+rVV10 of a halide of Tl or Pb is typically about 10% too narrow.", "With spin–orbit coupling a gap in r²SCAN+rVV10 is usually too narrow, so it needn't be nearer the real one than the gap without."], "structure": {"cell": {"a": 6.968, "c": 18.745}, "sites": [["Na", "3a", 0, 0, 0], ["Na", "3a", 0, 0, 0.4965], ["Pb", "3a", 0, 0, 0.1998], ["Hg", "3a", 0, 0, 0.6969], ["Cl", "9b", 0.0144, 0.7112, 0.5991], ["Cl", "9b", 0.0215, 0.345, 0.7614]], "relaxed_in": "r²SCAN+rVV10", "starting_structure": "a calculated one from the Alexandria database"}, "values": {"electron_mass_mₑ": 1.2, "electron_masses_by_direction_mₑ": {"in the ab plane": 1.3, "along c": 1.1}, "electron_density_of_states_mass_mₑ": 2.6, "effective_density_of_conduction_states_at_300_K_per_cm3": 1e+20, "conduction_bottom_at": "zone-boundary point k = (0.5, 0, 0.5)", "distance_to_the_next_conduction_band_eV": 1.98, "hole_mass_mₑ": 1.9, "hole_masses_by_direction_mₑ": {"in the ab plane": 2.2, "along c": 1.5}, "hole_density_of_states_mass_mₑ": 4.6, "effective_density_of_valence_states_at_300_K_per_cm3": 2.4e+20, "valence_top_at": "zone-boundary point k = (0, 0.5, 1)", "distance_to_the_next_valence_band_eV": 0.64}, "ground_state": {"method": "r²SCAN+rVV10", "program": "dft", "energy_above_hull_meV_per_atom": 44, "magnetic_order": "none"}, "run_times": {"this_property": ["r²SCAN+rVV10 single point with band energies (10 atoms, 50 k-points, bands at 40 k-points): 24 s on 4 vCPUs (Intel Xeon).", "r²SCAN+rVV10 single point with band energies, 4 runs (10 atoms, 50 k-points): from 8 s (bands at 280 k-points) to 19 s (bands at 320 k-points) on 16 vCPUs, summing to 54 s.", "BoltzTraP2, band interpolation and Boltzmann transport (10 atoms, 2 bands, 542 irreducible k-points): 6 s on 4 vCPUs (AMD EPYC).", "Together these used 16 vCPU-minutes."]}}